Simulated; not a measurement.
{"formula": "Pb2CdO2Cl2", "space_group": "C2/m", "property": "surface energy and band edges", "of": {"face": "(1 1 0)", "termination": "Cl, with PbO at 0.87 Å beneath it as cut"}, "method": {"name": "r²SCAN+rVV10 on a slab, with HSE06 for the band edges that are marked so", "program": "dft", "known_error": "In our tests on ten faces, ionisation energies were on average 0.4 eV off in HSE06 and 0.8 in r²SCAN, and up to 1.1 and 1.7 too low (MgO), and seven faces' affinities 0.3 and 0.4 eV off on average, and up to 0.9 and 1.2; the surface energy is untested."}, "notes": ["Layers, chains or molecules can stay where the learned potential left them, with forces under the limit, so the outer atoms' moves are unsure.", "The cut breaks 4.8 Cd–Cl (2.73 Å) and 4.8 Pb–O (2.33 Å) bonds per nm², for the two new faces together.", "The slab is bare and stoichiometric. A learned potential (PET-OMat) chose its cut and starting positions, from which r²SCAN+rVV10 relaxed it, with its middle held. A reconstruction may have been missed.", "The remaining notes are on the crystal's structure and ground state.", "The gap in r²SCAN+rVV10 is typically 20 to 30% too narrow, by our tests.", "With spin–orbit coupling a gap in r²SCAN+rVV10 is usually too narrow, so it needn't be nearer the real one than the gap without."], "caution": "Some of these results are doubtful; see the notes after them.", "values": {"surface_energy_J_per_m2": 0.55, "ionisation_energy_eV": 6.55, "electron_affinity_eV": 3.83, "ionisation_energy_hse06_eV": 6.97, "electron_affinity_hse06_eV": 3.63, "gap_at_face_eV": 2.73, "tensile_surface_stress_averaged_over_directions_N_per_m": 0.0, "outer_atoms_move_out_from_slab_middle_A": {"Cl": 0.69}}, "structure": {"cell": {"a": 12.288, "b": 3.807, "c": 7.677, "beta": 123.52}, "sites": [["Pb", "4i", 0.183, 0, 0.7587], ["Cd", "2a", 0, 0, 0], ["O", "4i", 0.1947, 0, 0.0688], ["Cl", "4i", 0.432, 0, 0.7014]], "relaxed_in": "r²SCAN+rVV10", "starting_structure": "a calculated one from the Materials Project", "slab": {"atoms": 42, "thickness_A": 21.4, "surface_cell": {"a": 6.43, "b": 6.94, "gamma": 110.1}}}, "ground_state": {"method": "r²SCAN+rVV10", "program": "dft", "energy_above_hull_meV_per_atom": 0, "magnetic_order": "none"}, "notes_on_the_results": {"notes": ["Relaxing moves Cl atoms by up to 2.4 Å, so the values are of a face that has rearranged, and may no longer end as it was cut.", "The values leave out spin–orbit coupling, which takes the crystal's gap from 2.73 to 2.58 eV, and can move both band edges."]}, "run_times": {"this_property": ["The learned potential PET-OMat, first guess at the structure, which DFT may not use (7 atoms): 9 s on 4 vCPUs (Intel Xeon).", "The learned potential PET-OMat, screening and relaxations of candidate slabs, 3 runs (at most 128 atoms): from 46 s (1 face) to 4.8 min (14 faces) on 16 vCPUs (AMD EPYC), summing to 7.9 min.", "r²SCAN+rVV10 relaxation in a fixed cell, 8 runs (cell with vacuum): from 7 s (14 atoms, 15 k-points, 4 steps) to 91 s (35 atoms, 10 k-points, 7 steps) on 16 vCPUs, summing to 5.5 min.", "r²SCAN+rVV10 single point, 8 runs: from 6 s (14 atoms, 8 k-points, cell with vacuum) to 25 s (35 atoms, 4 k-points, cell with vacuum) on 4 vCPUs (AMD EPYC), summing to 96 s.", "r²SCAN+rVV10 single point, 8 runs (cell with vacuum): from 15 s (21 atoms, 36 k-points) to 45 s (49 atoms, 12 k-points) on 16 vCPUs, summing to 3.5 min.", "r²SCAN+rVV10 single point with band energies, 4 runs (cell with vacuum): from 18 s (21 atoms, 36 k-points, bands at 32 k-points) to 3.7 min (49 atoms, 12 k-points, bands at 24 k-points) on 16 vCPUs, summing to 5.5 min.", "r²SCAN+rVV10 single point with band energies, 2 runs (7 atoms, bands at 1 k-point): 7 s (72 k-points) and 7 s (54 k-points) on 4 vCPUs (AMD EPYC).", "HSE06 single point with band energies (7 atoms, 72 k-points, bands at 2 k-points): 14 s on 16 vCPUs (AMD EPYC).", "HSE06 single point, 4 runs (cell with vacuum): from 30 s (28 atoms, 4 k-points) to 67 s (35 atoms, 4 k-points) on 16 vCPUs, summing to 3.4 min.", "Together these used 7.1 vCPU-hours.", "These runs were for 4 cuts of its faces together."]}}